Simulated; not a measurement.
{"formula": "Rh2P", "space_group": "Fm-3m", "property": "surface energy and work function", "of": {"face": "(1 1 1)", "termination": "Rh, with P at 0.80 Å beneath it as cut"}, "method": {"name": "r²SCAN on a slab", "program": "dft", "known_error": "In our r²SCAN tests, work functions were 0.2 eV too low on average and up to 0.7 (37 faces of 16 crystals), and five elements' mean surface energies within 21% of measurement; compounds' are untested."}, "notes": ["The surface stress is rough: in our test on one face of a metal, it went from 0.8 to 1.9 N/m with the mesh and the thickness.", "The cut breaks 22.8 Rh–Rh (2.75 Å) and 15.2 Rh–P (2.38 Å) bonds per nm², for the two new faces together.", "The slab is bare and stoichiometric. A learned potential (PET-OMat) chose its cut and starting positions, from which r²SCAN relaxed it. A reconstruction may have been missed, and no other thickness was tried."], "structure": {"cell": {"a": 5.507}, "sites": [["Rh", "8c", 0.25, 0.25, 0.25], ["P", "4a", 0, 0, 0]], "relaxed_in": "r²SCAN", "starting_structure": "a measured one from the Crystallography Open Database", "slab": {"atoms": 15, "thickness_A": 15.9, "surface_cell": {"a": 3.89, "b": 3.89, "gamma": 120.0}}}, "values": {"surface_energy_J_per_m2": 1.72, "work_function_eV": 4.69, "tensile_surface_stress_averaged_over_directions_N_per_m": 3.1, "outer_atoms_move_out_from_slab_middle_A": {"Rh": -0.07}}, "ground_state": {"method": "r²SCAN", "program": "dft", "energy_above_hull_meV_per_atom": 0, "magnetic_order": "none"}, "run_times": {"this_property": ["The learned potential PET-OMat, first guess at the structure, which DFT may not use (3 atoms): 7 s on 4 vCPUs (Intel Xeon).", "The learned potential PET-OMat, screening and relaxations of candidate slabs, 3 runs (at most 112 atoms): from 28 s (1 face) to 54 s (7 faces) on 16 vCPUs (AMD EPYC), summing to 1.9 min.", "r²SCAN relaxation in a fixed cell, 4 runs (cell with vacuum): from 11 s (15 atoms, 100 k-points, 5 steps) to 34 s (24 atoms, 70 k-points, 5 steps) on 16 vCPUs (AMD EPYC), summing to 95 s.", "r²SCAN single point, 4 runs: from 23 s (3 atoms, 4,116 k-points) to 49 s (6 atoms, 2,400 k-points) on 4 vCPUs (AMD EPYC), summing to 2.4 min.", "r²SCAN single point, 3 runs (cell with vacuum): from 22 s (24 atoms, 140 k-points) to 33 s (36 atoms, 100 k-points) on 16 vCPUs (AMD EPYC), summing to 83 s.", "Together these used 87 vCPU-minutes.", "These runs were for 4 cuts of its faces together."]}}